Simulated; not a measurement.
{"formula": "IrPt2Zn8", "space_group": "Immm", "property": "Mössbauer parameters", "of": {"nucleus": "193Ir"}, "method": {"name": "r²SCAN", "program": "dft", "known_error": "These runs use's own PAW data, which differ from the ground state's."}, "notes": ["Spin–orbit coupling is left out, which can move the gradients at and beside Ir and Pt. In our tests it moved some heavy elements' by next to nothing, and Bi's in Bi₂Se₃ by over half."], "values": {"sites": {"Ir": {"isomer_shift_mm_per_s": -0.64, "quadrupole_splitting_mm_per_s": -1.63, "Vzz_1e21_V_per_m2": -10.5, "asymmetry": 0.25, "Vzz_axis": "along b"}}}, "structure": {"cell": {"a": 4.107, "b": 6.792, "c": 11.371}, "sites": [["Ir", "2a", 0, 0, 0], ["Pt", "4i", 0, 0, 0.297], ["Zn", "4h", 0, 0.1983, 0.5], ["Zn", "4j", 0.5, 0, 0.1483], ["Zn", "8l", 0, 0.2905, 0.1447]], "relaxed_in": "r²SCAN", "starting_structure": "a calculated one from the Alexandria database"}, "ground_state": {"method": "r²SCAN", "program": "dft", "energy_above_hull_meV_per_atom": 16, "magnetic_order": "none"}, "notes_on_the_results": {"notes": ["The parameters are for atoms at rest. Velocities are for the γ ray of 73 keV. The splitting has the sign of eQVzz, for the ground level's tabulated quadrupole moment Q of +751 mb (Stone, IAEA, INDC(NDS)-0833, 2021).", "At Ir, a coarser mesh of k-points changes the quadrupole splitting by 0.10 mm/s.", "By Löwdin's projections in the DFT code, Ir's d orbitals hold 8.63 electrons, and dxy + dx²−y² − (dxz + dyz)/2 − dz² is +0.06, with z along the axis of Vzz. These counts move charge from anions to cations, so they compare only between sites with like neighbours, and to about 0.03 electron. A positive imbalance makes Vzz more positive, but uneven p orbitals, which aren't counted, often outweigh it.", "The isomer shift is against Ir metal, from the density at the nucleus by a straight line that is fitted to the measured shifts of 7 sites. So few sites make the known error itself unsure, and five of them are complex ions, which we calculated in salts of our own choice."]}, "run_times": {"this_property": ["r²SCAN single point with electric field gradients (11 atoms, 1,296 k-points): 1.7 min on 4 vCPUs (Intel Xeon).", "r²SCAN single point with electric field gradients on a coarser k-mesh as a check (11 atoms, 540 k-points): 31 s on 4 vCPUs (Intel Xeon).", "r²SCAN single point (11 atoms, 540 k-points): 28 s on 4 vCPUs (AMD EPYC).", "Together these used 11 vCPU-minutes."]}}